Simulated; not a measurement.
{"formula": "RbTl2SF", "space_group": "P2_1/m", "property": "relaxed structure and formation energy", "method": {"name": "r²SCAN+rVV10", "program": "our DFT code", "known_error": "On layered crystals in our tests, it missed measured formation enthalpies by 0.08 eV per atom and volumes by 1.9% on average. Its competing phases and elements may have used any of our builds. Put on one zero, their energies agreed within 0.13 meV per atom in nine of ten, but about one magnetic run in fifty ended in another state."}, "notes": ["A learned potential took the relaxation's first steps, and DFT finished it. No distortion of lower symmetry was looked for, except any that an order of spins or orbitals brings, so the crystal may be unstable against one.", "The values with spin–orbit coupling rest on a further run, with no atom moved. All the others leave it out. In our tests on six compounds, our DFT code and VASP differed by 0.01 eV per atom on average in the coupling's effect on the formation energy.", "The hull is built from a list of measured and predicted phases of these elements, in the same method. Most of those were relaxed by a learned potential and then loosely by DFT, which in a few left the potential's cell as it was.", "Without spin–orbit coupling, which lowers free atoms of Tl, Pb, Bi and Po, the cohesive energy is too high.", "A label such as Tl1 counts that element's sites, in the structure's order.", "The formation energy is relative to bcc Rb, hcp Tl, orthorhombic S₈ and F₂ molecules.", "Our list of phases has no other structure of this formula, so none was compared.", "Without spin–orbit coupling, the gap in r²SCAN+rVV10 of a halide of Tl or Pb is typically about 10% too narrow."], "values": {"formation_energy_eV_per_atom": -1.335, "energy_above_hull_meV_per_atom": 82, "cohesive_energy_eV_per_atom": 3.24, "band_gap_eV": 1.6, "gap_is_direct": false, "least_direct_gap_eV": 2.14, "density_g_per_cm3": 6.59, "volume_Å3_per_atom": 27.47, "magnetic_order": "none", "formation_energy_with_spin_orbit_eV_per_atom": -1.288, "band_gap_with_spin_orbit_eV": 1.5, "least_direct_gap_with_spin_orbit_eV": 2.03, "dimensions_of_bonding": 2, "is_polar": false, "nearest_neighbours_Å": {"Tl–F": 2.54, "Rb–F": 2.71, "Tl–S": 2.89}, "neighbours": {"Rb": "3 F (2 at 2.71 and 1 at 2.81 Å) and 3 S (1 at 3.36 and 2 at 3.39 Å) [RbF₃S₃ octahedron, angles 72 to 102°]", "Tl1": "1 F at 2.54 Å and 2 S at 2.94 Å [TlFS₂ trigonal pyramid]", "Tl2": "1 F at 2.65 Å and 2 S at 2.89 Å [TlFS₂, with angles of 87 and 98°]", "S": "4 Tl (2 at 2.89 and 2 at 2.94 Å) and 3 Rb (1 at 3.36 and 2 at 3.39 Å)", "F": "2 Tl at 2.54 and 2.65 Å and 3 Rb (2 at 2.71 and 1 at 2.81 Å)"}, "shortest_distances_of_other_pairs_Å": {"Tl–Tl": 3.51, "Rb–Tl": 3.74, "Rb–Rb": 3.82}, "lowest_mixture_of_other_formulas": [{"formula": "Tl2S", "space_group": "P3", "share_of_atoms": 0.6, "formation_energy_eV_per_atom": -0.418, "structure_is_from": "the Materials Project"}, {"formula": "RbF", "space_group": "Fm-3m", "share_of_atoms": 0.4, "formation_energy_eV_per_atom": -2.916, "structure_is_from": "the Materials Project"}], "energy_above_that_mixture_meV_per_atom": 82}, "structure": {"cell": {"a": 7.017, "b": 3.974, "c": 9.859, "beta": 92.12}, "sites": [["Rb", "2e", 0.2325, 0.25, 0.0132], ["Tl", "2e", 0.1335, 0.25, 0.6378], ["Tl", "2e", 0.6343, 0.25, 0.6442], ["S", "2e", 0.6066, 0.25, 0.2367], ["F", "2e", 0.9107, 0.25, 0.8345]], "relaxed_in": "r²SCAN+rVV10", "before_relaxation": {"source": "a calculated one from the Alexandria database", "space_group": "P2_1/m", "cell": {"a": 7.277, "b": 4.121, "c": 10.076, "beta": 90.09}, "sites": [["Rb", "2e", 0.2343, 0.25, 0.014], ["Tl", "2e", 0.1405, 0.25, 0.6452], ["Tl", "2e", 0.6406, 0.25, 0.6488], ["S", "2e", 0.602, 0.25, 0.2446], ["F", "2e", 0.9185, 0.25, 0.8443]]}}, "notes_on_the_results": {"notes": ["Through its 2 S and 1 F, each Tl shares an edge with 1 Tl, and corners with 5 Tl (Tl–F/S–Tl 85 to 131°). That count leaves out Rb.", "The strongest bonds, judged by their lengths, form layers, and the shortest contact between those is Tl–Tl at 3.80 Å.", "No moments survive from a start with parallel spins.", "The band gap is indirect, from a point near k = (0.18, 0.01, 0.19) to a point near k = (0, 0.36, 0.47). The least direct gap lies at a point near k = (0.07, 0, 0.07). Here k is in the reciprocal axes of the conventional cell."]}, "run_times": {"relaxation_and_ground_state": ["The learned potential PET-MAD, first guess at the structure, which DFT may not use (10 atoms): 19 s on 4 vCPUs (AMD EPYC).", "Our DFT code, r²SCAN+rVV10 single point, 2 runs (10 atoms): 6 s (24 k-points) and 18 s (36 k-points, spin-polarised) on 4 vCPUs (Intel Xeon).", "Our DFT code, r²SCAN+rVV10 relaxation, 2 runs (10 atoms): 6 s (144 k-points, 2 steps) and 8 s (36 k-points, 8 steps) on 16 vCPUs (Intel Xeon).", "Our DFT code, r²SCAN+rVV10 single point with band energies, 2 runs (10 atoms, 36 k-points): 12 s (bands at 67 k-points) and 14 s (bands at 83 k-points) on 16 vCPUs (Intel Xeon).", "Our DFT code, r²SCAN+rVV10 single point with band energies (10 atoms, 36 k-points, bands at 40 k-points): 15 s on 4 vCPUs (Intel Xeon).", "Our DFT code, r²SCAN+rVV10+SOC single point with band energies (10 atoms, 24 k-points, bands at 17 k-points): 9 s on 16 vCPUs (Intel Xeon).", "Together these used 17 vCPU-minutes."]}}